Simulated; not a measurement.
{"material": "monolayer InSe on AuIn₂(111)", "family": "contacts to monolayer semiconductors", "design": {"channel": "InSe", "contact": "AuIn2", "face": null}, "system": "monolayer InSe on AuIn₂(111)", "channel": "InSe", "contact": "AuIn₂", "contact_structure": "fluorite", "contact_face": "(111)", "method": "One unstrained sheet on a slab of the contact, relaxed in r²SCAN+rVV10 by our DFT code, with 0.1 eV of Gaussian smearing, from a structure that the learned potential PET-MAD had chosen and relaxed. The free sheet's HSE06 band edges, with spin–orbit shifts from r²SCAN in VASP, are placed by the electrostatic potential at the sheet's innermost atoms. The values are the cells' weighted mean.", "check_against_measurements": {"summary": "Against published spectra of 18 monolayers on clean conductors (such as those of Bruix et al.), hole barriers were 0.20 eV off (root mean square, and 0.64 at worst), and the change from one channel to another 0.13 eV off, while three monolayer transistors' electron barriers (Xing et al. and Liu et al.) were 0.16 to 0.63 eV under the calculated ones. The change from one contact to another is much less sure: in those spectra it was 0.23 eV off, no better than predicting no change (0.20), and in devices, mostly of thicker flakes that were calculated as one sheet, it was 0.34 eV off against 0.42, a gain that rests on one laboratory's series, with only 5 of 14 large calculated changes measured at half their size or more. One more measured contact gave no result, as its relaxation didn't settle. A later comparison, with one spectrum each of MoSSe, WSSe, PtTe₂, phosphorene, arsenene and PbI₂ (such as that of Sakano et al.), was worse: their hole barriers were 0.38 eV off (0.73 for phosphorene), and a change of channel 0.41 eV, against 0.73 for predicting none. Beyond those, only the dichalcogenides of Mo and W, PtSe₂, InSe and GaSe were compared. The other properties, the metallic compounds and most of the other contacts weren't.", "properties": {"electron barrier": {"bar": "missed, with an error of 0.23 eV in a change of contact in spectra, against 0.20 for predicting no change, though it met the bar in devices and, over all the spectra, for a change of channel", "least_change_taken_as_resolved": "0.45 eV"}, "hole barrier": {"bar": "missed, with an error of 0.23 eV in a change of contact in spectra, against 0.20 for predicting no change, though it met the bar in devices and, over all the spectra, for a change of channel", "least_change_taken_as_resolved": "0.45 eV"}}, "failed": {"a barrier's change between two contacts, against spectra": "an error in a change of 0.23 eV, against a bar of 0.40 and 0.20 for predicting no change, though it beat that against devices"}}, "limits": "This is an ideal, clean and static contact to an undoped sheet, unlike a metal that is evaporated straight onto one. The free sheet's edges are moved rigidly, which leaves out the contact's screening of the gap and the mixing of their states. Barriers read from transistors can be far lower. Only pure Fe, Co and Ni have spin, and no charge density wave is looked for, though a contact's free top layer can relax into one. The sheet can shift one thin slab's work function by up to about 0.3 eV.", "definitions": "The electron barrier is the sheet's conduction edge less the Fermi level, and the hole barrier the Fermi level less its valence edge. The spacing is between the two facing planes of atoms. The work of separation parts the two without letting either relax.", "free_sheet": {"structure": "GaSe type", "lattice_A": [4.007, 4.007], "ionisation_energy_eV": 6.473, "electron_affinity_eV": 4.061}, "values": {"electron_barrier_eV": 0.199, "hole_barrier_eV": 2.213, "work_function_of_slab_underside_eV": 4.212, "vacuum_level_change_on_adding_sheet_eV": 0.096, "rigid_work_of_separation_J_per_m2": 0.357, "spacing_between_outer_planes_A": 2.863}, "cells": [{"contact_thickness": "9 planes", "contact_strains": [0.0024, 0.0024], "area_A2": 55.62, "weight": 0.5, "values": {"electron_barrier_eV": 0.189, "hole_barrier_eV": 2.223, "work_function_of_slab_underside_eV": 4.199, "vacuum_level_change_on_adding_sheet_eV": 0.101, "rigid_work_of_separation_J_per_m2": 0.353, "spacing_between_outer_planes_A": 2.857}, "largest_force_eV_per_A": 0.006, "structure_from_learned_potential": {"cell_A": [[8.014, 0.0, 0.0], [-4.007, 6.941, 0.0], [0.0, 0.0, 31.673]], "symbols": ["In", "In", "Se", "Se", "In", "In", "Se", "Se", "In", "In", "Se", "Se", "In", "In", "Se", "Se", "In", "In", "In", "Au", "Au", "Au", "In", "In", "In", "In", "In", "In", "Au", "Au", "Au", "In", "In", "In", "In", "In", "In", "Au", "Au", "Au", "In", "In", "In"], "positions_A": [[6.555, 0.021, 23.398], [6.55, 0.032, 20.589], [6.557, 2.339, 24.667], [6.557, 2.333, 19.245], [4.552, 3.503, 23.396], [4.568, 3.487, 20.587], [4.56, 5.816, 24.672], [4.548, 5.822, 19.258], [10.568, 0.026, 23.379], [10.576, 0.02, 20.566], [10.57, 2.333, 24.672], [10.588, 2.333, 19.242], [8.568, 3.493, 23.397], [8.562, 3.465, 20.588], [8.557, 5.807, 24.673], [8.564, 5.776, 19.252], [0.018, -0.031, 16.43], [3.965, 2.306, 16.432], [0.012, 4.66, 16.423], [2.672, 4.626, 15.512], [-1.338, 6.94, 15.506], [-1.335, 2.313, 15.566], [1.336, 2.314, 14.566], [-2.671, 4.627, 14.566], [1.336, 6.941, 14.566], [2.671, 4.627, 12.661], [2.671, 0.0, 12.661], [-1.336, 2.314, 12.661], [1.336, 2.314, 11.702], [-2.671, 4.627, 11.702], [1.336, 6.941, 11.702], [0.0, 0.0, 10.716], [4.007, 2.314, 10.716], [0.0, 4.627, 10.716], [1.336, 2.314, 8.832], [5.343, 4.627, 8.832], [5.343, 0.0, 8.832], [0.0, 0.0, 7.828], [4.007, 2.314, 7.828], [0.0, 4.627, 7.828], [2.671, 4.627, 7.0], [2.671, 0.0, 7.0], [-1.336, 2.314, 7.0]]}, "structure_after_dft": {"cell_A": [[8.014, 0.0, 0.0], [-4.007, 6.941, 0.0], [0.0, 0.0, 31.673]], "symbols": ["In", "In", "Se", "Se", "In", "In", "Se", "Se", "In", "In", "Se", "Se", "In", "In", "Se", "Se", "In", "In", "In", "Au", "Au", "Au", "In", "In", "In", "In", "In", "In", "Au", "Au", "Au", "In", "In", "In", "In", "In", "In", "Au", "Au", "Au", "In", "In", "In"], "positions_A": [[6.571, 0.021, 23.356], [6.552, 0.032, 20.569], [6.557, 2.332, 24.636], [6.558, 2.333, 19.256], [4.549, 3.476, 23.356], [4.566, 3.485, 20.568], [4.566, 5.794, 24.618], [4.546, 5.811, 19.255], [10.568, 0.02, 23.334], [10.569, 0.024, 20.54], [10.554, 2.327, 24.624], [10.579, 2.339, 19.244], [8.554, 3.497, 23.359], [8.559, 3.47, 20.572], [8.565, 5.815, 24.622], [8.564, 5.783, 19.254], [0.015, -0.017, 16.391], [3.983, 2.309, 16.403], [0.009, 4.649, 16.391], [2.672, 4.627, 15.46], [-1.336, 6.941, 15.455], [-1.335, 2.314, 15.494], [1.336, 2.314, 14.575], [-2.671, 4.627, 14.575], [1.336, 6.941, 14.575], [2.671, 4.627, 12.636], [2.671, 0.0, 12.636], [-1.336, 2.314, 12.636], [1.336, 2.314, 11.722], [-2.671, 4.627, 11.722], [1.336, 6.941, 11.722], [0.0, 0.0, 10.777], [4.007, 2.314, 10.777], [0.0, 4.627, 10.777], [1.336, 2.314, 8.858], [5.343, 4.627, 8.858], [5.343, 0.0, 8.858], [0.0, 0.0, 7.944], [4.007, 2.314, 7.944], [0.0, 4.627, 7.944], [2.671, 4.627, 6.998], [2.671, 0.0, 6.998], [-1.336, 2.314, 6.998]]}}, {"contact_thickness": "12 planes", "contact_strains": [0.0024, 0.0024], "area_A2": 55.62, "weight": 0.5, "values": {"electron_barrier_eV": 0.209, "hole_barrier_eV": 2.203, "work_function_of_slab_underside_eV": 4.225, "vacuum_level_change_on_adding_sheet_eV": 0.091, "rigid_work_of_separation_J_per_m2": 0.361, "spacing_between_outer_planes_A": 2.868}, "largest_force_eV_per_A": 0.01, "structure_from_learned_potential": {"cell_A": [[8.014, 0.0, 0.0], [-4.007, 6.941, 0.0], [0.0, 0.0, 35.486]], "symbols": ["In", "In", "Se", "Se", "In", "In", "Se", "Se", "In", "In", "Se", "Se", "In", "In", "Se", "Se", "In", "In", "In", "Au", "Au", "Au", "In", "In", "In", "In", "In", "In", "Au", "Au", "Au", "In", "In", "In", "In", "In", "In", "Au", "Au", "Au", "In", "In", "In", "In", "In", "In", "Au", "Au", "Au", "In", "In", "In"], "positions_A": [[6.574, 0.026, 27.214], [6.567, 0.032, 24.406], [6.578, 2.344, 28.485], [6.579, 2.332, 23.061], [4.575, 3.509, 27.211], [4.594, 3.492, 24.403], [4.582, 5.823, 28.484], [4.568, 5.826, 23.074], [10.591, 0.03, 27.19], [10.602, 0.018, 24.378], [10.593, 2.336, 28.486], [10.617, 2.332, 23.059], [8.59, 3.494, 27.211], [8.586, 3.458, 24.404], [8.577, 5.809, 28.486], [8.587, 5.769, 23.066], [0.021, -0.03, 20.253], [3.968, 2.307, 20.252], [0.014, 4.662, 20.246], [2.674, 4.628, 19.333], [-1.336, 6.942, 19.327], [-1.332, 2.314, 19.382], [1.336, 2.314, 18.398], [-2.671, 4.627, 18.398], [1.336, 6.941, 18.398], [2.671, 4.627, 16.473], [2.671, 0.0, 16.473], [-1.336, 2.314, 16.473], [1.336, 2.314, 15.539], [-2.671, 4.627, 15.539], [1.336, 6.941, 15.539], [0.0, 0.0, 14.544], [4.007, 2.314, 14.544], [0.0, 4.627, 14.544], [1.336, 2.314, 12.686], [5.343, 4.627, 12.686], [5.343, 0.0, 12.686], [0.0, 0.0, 11.699], [4.007, 2.314, 11.699], [0.0, 4.627, 11.699], [2.671, 4.627, 10.737], [2.671, 0.0, 10.737], [-1.336, 2.314, 10.737], [0.0, 0.0, 8.834], [4.007, 2.314, 8.834], [0.0, 4.627, 8.834], [2.671, 4.627, 7.835], [2.671, 0.0, 7.835], [-1.336, 2.314, 7.835], [1.336, 2.314, 7.0], [5.343, 4.627, 7.0], [5.343, 0.0, 7.0]]}, "structure_after_dft": {"cell_A": [[8.014, 0.0, 0.0], [-4.007, 6.941, 0.0], [0.0, 0.0, 35.486]], "symbols": ["In", "In", "Se", "Se", "In", "In", "Se", "Se", "In", "In", "Se", "Se", "In", "In", "Se", "Se", "In", "In", "In", "Au", "Au", "Au", "In", "In", "In", "In", "In", "In", "Au", "Au", "Au", "In", "In", "In", "In", "In", "In", "Au", "Au", "Au", "In", "In", "In", "In", "In", "In", "Au", "Au", "Au", "In", "In", "In"], "positions_A": [[6.597, 0.02, 27.153], [6.566, 0.035, 24.367], [6.58, 2.333, 28.428], [6.581, 2.334, 23.05], [4.569, 3.476, 27.153], [4.596, 3.492, 24.367], [4.591, 5.794, 28.417], [4.564, 5.821, 23.056], [10.59, 0.02, 27.13], [10.593, 0.024, 24.339], [10.574, 2.327, 28.421], [10.612, 2.339, 23.045], [8.577, 3.503, 27.155], [8.584, 3.463, 24.369], [8.588, 5.82, 28.421], [8.582, 5.776, 23.054], [0.014, -0.019, 20.179], [3.982, 2.309, 20.19], [0.009, 4.648, 20.18], [2.671, 4.626, 19.244], [-1.337, 6.94, 19.238], [-1.336, 2.313, 19.277], [1.336, 2.314, 18.366], [-2.671, 4.627, 18.366], [1.336, 6.941, 18.366], [2.671, 4.627, 16.432], [2.671, 0.0, 16.432], [-1.336, 2.314, 16.432], [1.336, 2.314, 15.512], [-2.671, 4.627, 15.512], [1.336, 6.941, 15.512], [0.0, 0.0, 14.6], [4.007, 2.314, 14.6], [0.0, 4.627, 14.6], [1.336, 2.314, 12.675], [5.343, 4.627, 12.675], [5.343, 0.0, 12.675], [0.0, 0.0, 11.776], [4.007, 2.314, 11.776], [0.0, 4.627, 11.776], [2.671, 4.627, 10.809], [2.671, 0.0, 10.809], [-1.336, 2.314, 10.809], [0.0, 0.0, 8.915], [4.007, 2.314, 8.915], [0.0, 4.627, 8.915], [2.671, 4.627, 7.987], [2.671, 0.0, 7.987], [-1.336, 2.314, 7.987], [1.336, 2.314, 7.037], [5.343, 4.627, 7.037], [5.343, 0.0, 7.037]]}}], "notes_on_the_results": {"notes": ["in the slab's own method the sheet's conduction edge lies at +0.05 eV from the Fermi level, so with 0.1 eV of smearing electrons enter that band and hold the Fermi level there; the electron barrier uses HSE06's edge with its spin–orbit shift, which lies at +0.15 eV from that one"]}, "run_times": ["starting structure from the learned potential PET-MAD, 2 runs (43 to 52 atoms): 22 to 26 s each on 16 vCPUs (AMD EPYC).", "r²SCAN+rVV10 relaxation in our DFT code, 2 runs (43 to 52 atoms): 224 to 401 s each on 16 vCPUs (AMD EPYC, Intel Xeon).", "r²SCAN+rVV10 single point in our DFT code, 2 runs (43 to 52 atoms): 191 to 446 s each on 16 vCPUs (Intel Xeon).", "r²SCAN+rVV10 single points on the whole and its two parts in our DFT code, 2 runs (43 to 52 atoms): 153 to 154 s each on 16 vCPUs (AMD EPYC, Intel Xeon)."]}